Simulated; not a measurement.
{"formula": "Lu2Ti4O11", "space_group": "C2/c", "property": "refractive index and optical absorption", "method": {"name": "r²SCAN by independent particles, moved to HSE06's gap, without excitons, local fields, phonons or spin–orbit coupling", "program": "dft", "known_error": "In our tests on 54 crystals with direct gaps over 1.2 eV, it missed the refractive index measured below the gap by 3% on average, while Abbe numbers were about a quarter too high, and absorption near the edge was often only half the measured."}, "notes": ["r²SCAN puts lutetium's filled 4f level too high, so it may form the valence top here or mix into it, where a real crystal's doesn't.", "The onsets share the error of HSE06's gap. In our tests on 35 oxides of early transition metals to which it gave over 4 eV, HSE06's gap was always wider than the measured one, mostly an edge of absorption, by 1.0 eV on average.", "Coordinates of k are in the reciprocal axes of the conventional cell.", "The remaining notes are on the crystal's structure and ground state.", "In a wide-gap oxide of Ti, V, Nb, Ta, Mo or W, the gap in r²SCAN is typically 0 to 15% below the measured edge of absorption, by our tests."], "values": {"refractive_index_at_long_wavelengths": 2.17, "electronic_permittivity": 4.7, "refractive_index_at_589_nm": 2.23, "refractive_index_at_589_nm_by_polarisation": {"at 38° from a": 2.15, "along b": 2.26, "at 17° from c": 2.28}, "birefringence_at_long_wavelengths": 0.119, "birefringence_at_589_nm": 0.132, "abbe_number": 27, "onset_of_direct_absorption_at_1_per_μm_eV": 4.88, "onset_above_band_gap_eV": 0.07, "onset_of_direct_absorption_at_10_per_μm_eV": 4.96, "direct_absorption_at_589_nm_per_μm": 0, "efficiency_of_an_ideal_solar_cell_0.5_μm_thick_by_direct_absorption_percent": 0.0}, "structure": {"cell": {"a": 13.235, "b": 4.991, "c": 12.79, "beta": 111.08}, "sites": [["Lu", "8f", 0.1883, -0.0021, 0.1156], ["Ti", "8f", 0.0319, 0.4815, 0.4031], ["Ti", "8f", 0.1118, 0.0161, 0.8236], ["O", "4e", 0, 0.6819, 0.25], ["O", "8f", 0.0427, 0.1607, 0.1681], ["O", "8f", 0.0763, 0.3504, 0.5551], ["O", "8f", 0.1275, 0.2024, 0.9545], ["O", "8f", 0.1641, 0.3103, 0.39], ["O", "8f", 0.2202, 0.1539, 0.7885]], "relaxed_in": "r²SCAN", "starting_structure": "a guess, made by putting other elements into another crystal's structure, and relaxing or resizing it with learned potentials"}, "ground_state": {"method": "r²SCAN", "program": "dft", "energy_above_hull_meV_per_atom": 5, "magnetic_order": "none"}, "notes_on_the_results": {"notes": ["Every transition is moved up by 1.26 eV, which makes the least direct gap 4.82 eV, as in HSE06. That is also its band gap, to within 0.02 eV.", "The transition across r²SCAN's least direct gap, at the zone-boundary point k = (1, 0, 0), is forbidden or nearly so: its Kane energy 2|p|²/m is under 0.01 eV. The first transition at that point whose mean Kane energy is 1 eV or more lies 0.37 eV higher.", "The polarisations' onsets lie close together: their spread, from where one reaches 1 per μm to where all do, is 0.05 eV.", "Up to 12 eV, the mean ε₂, smoothed, has peaks of 6.5 at 6.3 eV and 7.0 at 8.4 eV."]}, "run_times": {"this_property": ["HSE06 single point with band energies (34 atoms, 25 k-points, bands at 8 k-points): 62 s on 16 vCPUs (AMD EPYC).", "r²SCAN single point with independent-particle optics, 2 runs (34 atoms, 48 k-points): 27 s (1 k-point for the optics, 115 empty bands) and 8.5 min (151 empty bands) on 16 vCPUs (AMD EPYC).", "Together these used 2.7 vCPU-hours."]}}